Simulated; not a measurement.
{"material": "amorphous Hf₅₁La₂₉Sc₂₀ oxynitride with 19% N", "nominal_atomic_percent": {"Hf": 19.59, "La": 11.14, "N": 11.7, "O": 49.88, "Sc": 7.68}, "how_its_cells_were_made": "The learned potential PET-MAD-S 1.6 cooled 6 melts of about 100 atoms (starting temperature 4300 to 4500 K) at 94 to 300 K/ps, with its pressure corrected to DFT's, to 45% of their starting temperature, and then to 300 K in a few ps. VASP, in r²SCAN+rVV10 without spin, then relaxed each glass's atoms and volume at 0 K. Springs kept the hot anions from pairing. So fast a quench leaves more disorder than a real glass has, and the composition may really crystallise or unmix.", "cell": "Number 4 of 6. One cell's values scatter about the glass's.", "atoms_in_the_cell": {"Hf": 20, "La": 11, "N": 12, "O": 49, "Sc": 7}, "structure": {"method": "A learned potential's quench, last relaxed in r²SCAN+rVV10 by our DFT code.", "cubic_cell_side_angstrom": 11.163, "positions_angstrom": {"Hf": [[1.38, 6.55, 7.17], [4.13, 3.82, 6.33], [6.83, 2.38, 4.34], [2.99, 0.49, 0.24], [0.08, 9.45, 1.99], [3.07, 5.98, 1.55], [5.73, 0.76, 1.61], [8.24, 8.51, 10.9], [10.39, 2.81, 9.22], [8.39, 1.76, 7.08], [10.23, 1.93, 4.23], [5.69, 8.28, 2.32], [1.03, 7.45, 4.18], [9.71, 4.77, 6.22], [8.66, 8.01, 4.75], [2.02, 7.6, 10.35], [5.84, 2.41, 9.48], [5.84, 4.67, 1.2], [4.89, 9.17, 10.65], [8.25, 0.51, 10.03]], "La": [[2.58, 3.58, 10.01], [11.05, 10.15, 5.69], [5.9, 6.28, 4.97], [8.61, 2.91, 1.28], [10.85, 5.85, 1.11], [8.21, 5.16, 9.68], [0.44, 10.72, 9.42], [7.2, 9.51, 7.75], [5.07, 6.51, 8.85], [3.14, 10.93, 4.12], [3.81, 11.13, 8.0]], "N": [[3.86, 7.49, 0.19], [9.69, 1.0, 8.52], [4.86, 1.31, 10.8], [1.73, 5.68, 0.03], [10.39, 8.07, 3.54], [6.18, 2.9, 2.12], [5.41, 3.83, 4.72], [6.89, 0.94, 8.46], [2.84, 2.73, 5.06], [9.04, 3.66, 7.88], [1.7, 5.91, 3.03], [2.71, 5.32, 6.16]], "O": [[8.4, 10.0, 4.44], [6.71, 8.47, 5.8], [1.49, 8.18, 6.04], [5.4, 0.96, 3.71], [5.58, 4.49, 10.29], [1.57, 9.3, 3.4], [7.25, 7.56, 3.32], [2.73, 6.51, 8.72], [7.64, 7.46, 8.93], [8.35, 6.06, 5.49], [1.12, 10.85, 0.79], [0.67, 8.11, 0.65], [6.99, 0.95, 5.74], [4.5, 10.22, 1.15], [11.15, 3.36, 5.48], [6.89, 10.02, 10.28], [9.75, 0.85, 5.88], [0.17, 5.93, 5.38], [3.49, 1.19, 2.18], [10.18, 1.41, 11.0], [2.29, 1.05, 9.57], [1.53, 0.06, 7.13], [9.28, 9.39, 1.22], [10.58, 5.99, 7.8], [9.56, 7.0, 10.56], [1.85, 2.31, 0.52], [9.28, 9.66, 9.51], [10.53, 0.15, 2.75], [6.43, 7.91, 0.39], [7.67, 0.7, 0.9], [4.64, 8.89, 3.85], [7.76, 5.09, 0.93], [10.73, 3.04, 2.55], [8.57, 3.2, 5.24], [0.67, 8.31, 8.79], [5.03, 8.91, 8.61], [4.29, 2.73, 8.11], [6.59, 10.17, 2.56], [0.85, 0.93, 4.65], [10.12, 4.18, 10.7], [5.5, 5.31, 7.1], [8.41, 1.55, 3.28], [4.56, 10.68, 5.95], [9.44, 8.62, 6.7], [7.75, 2.67, 10.25], [3.79, 4.13, 1.51], [2.94, 9.78, 10.11], [5.11, 6.21, 2.45], [0.95, 3.09, 8.28]], "Sc": [[8.52, 10.76, 2.57], [1.56, 4.5, 4.66], [1.31, 1.98, 6.37], [6.21, 10.29, 4.73], [4.1, 2.87, 3.21], [9.91, 7.77, 8.51], [0.31, 1.51, 1.36]]}}, "density": {"method": "The volume that VASP's r²SCAN+rVV10 gave after the learned potential's quench.", "known_error": "It was 4% from the measured density (root mean square) in 45 oxide glasses and dense films.", "g_per_cm3": 7.6}, "thermal_conductivity": {"method": "Calculated by the harmonic theory of Allen and Feldman, in r²SCAN+rVV10 without spin, by our plane-wave PAW DFT code. That relaxed the cell's atoms again at its volume, to 0.003 eV/Å, and found its force constants by perturbation theory, at 500 eV and Γ. They were interpolated to 4×4×4 wavevectors, with the long-ranged forces of the Born charges. A mode's diffusivity sums its couplings to the others by the heat flux, and we gave that sum's delta function a Gaussian's standard deviation of 1 meV, which is four spacings of the lower half of the modes. The modes have Bose–Einstein statistics, and the structure is frozen at every temperature. Anharmonicity, the long free paths of sound waves, any electrons' heat and a film's interfaces are left out.", "known_error": "It usually reads low, and it failed its check on films. For about 55 bulk oxide glasses at room temperature, it gave a median 0.8 of the measured value, and 0.65 to 1.1 for eight in ten. About a quarter of those were measured as diffusivities, which we multiplied by our own heat capacities. For 19 oxide and nitride films the median was 0.8 too, but that range was 0.5 to 1.6, and it predicted the changes between one laboratory's films no better than assuming none. In–Zn and In–Ga–Zn oxides read 0.45 to 0.75, and no oxide of Hf or Zr could be checked. Other temperatures are nearly unchecked, and the cold values can be much lower still, as Si₃N₄'s was at 100 K.", "at_300_k_w_per_m_k": 0.762, "along_x_y_and_z_at_300_k_w_per_m_k": [0.787, 0.725, 0.775], "by_temperature_w_per_m_k": {"100 K": 0.383, "150 K": 0.526, "200 K": 0.633, "250 K": 0.709, "300 K": 0.762, "400 K": 0.828, "500 K": 0.863, "600 K": 0.885}}, "dielectric_response": {"method": "Perturbation theory in r²SCAN+rVV10 by our DFT code, on a shifted 2×2×2 mesh, with the ions' part from the harmonic modes at Γ. One soft mode can dominate that part in a cell.", "known_error": "These weren't themselves checked against measurements. In 356 oxide cells both constants were a median 2% above those of a method in VASP, whose static constant erred by about 25% against measured oxides. That one was 1.6 to 1.8 times too high for five of nine films with much La or Zr, and only 0.4 to 0.6 of the four highest measured constants, those of Nb₂O₅, SrTa₂O₆, LaLuO₃ and a bismuth borate.", "electronic_dielectric_constant": 4.87, "static_dielectric_constant": 23.0, "mean_born_charges_e": {"Hf": 4.65, "La": 4.24, "N": -3.07, "O": -2.62, "Sc": 3.67}}, "notes_on_the_results": {"remarks": ["2 of the 6 melts showed Bragg peaks at first, and ended amorphous only when cooled again, faster."]}, "run_times": ["r²SCAN+rVV10 relaxation, perturbation theory with a field and Allen–Feldman sums in our DFT code (99 atoms): 867 s on 16 vCPUs (AMD EPYC)."]}